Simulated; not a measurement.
{"formula": "DyWO4Cl", "space_group": "C2/m", "property": "electric field gradients and quadrupole couplings", "method": {"name": "r²SCAN", "program": "our DFT code", "known_error": "In our tests on 74 crystals, 83 quadrupole couplings of various elements lay typically 10% from the measured ones, and within 25% four times in five, though small ones can be far off."}, "notes": ["The gradients are for atoms at rest. Vzz is the tensor's principal value of largest size. A coupling is the size of eQVzz/h, for the isotope's tabulated quadrupole moment Q (Stone, IAEA, INDC(NDS)-0833, 2021). A site's number counts its element's sites in the structure's order.", "Spin–orbit coupling is left out, which can move the gradients at and beside W. In our tests it moved some heavy elements' by next to nothing, and Bi's in Bi₂Se₃ by over half.", "We haven't compared a gradient at W with measurement, so the known error doesn't cover it.", "Any hyperfine field from the 4f moments of Dy is left out.", "The remaining notes are on the crystal's structure and ground state.", "Dy is calculated as trivalent, with its 4f electrons held in the core, so their moment and levels are left out. Its PAW file is pslibrary's, regenerated with an added f projector that was set by agreement with VASP.", "The gap in r²SCAN is usually too narrow, but the 4f levels that are left out, above all Pr's and Tb's, can really lie inside a wide gap, and make the real one narrower still.", "The ground state's values with spin–orbit coupling are our DFT code's without it, plus the changes that VASP finds in r²SCAN, since our DFT code can't add it with our PAW files that hold 4f electrons in the core."], "caution": "Some of these results are doubtful; see the notes after them.", "structure": {"cell": {"a": 10.259, "b": 7.243, "c": 6.844, "beta": 107.53}, "sites": [["Dy", "4i", 0.2231, 0, 0.1132], ["W", "4i", 0.3631, 0, 0.733], ["O", "4i", 0.2968, 0, 0.4648], ["O", "4i", 0.4564, 0, 0.1948], ["O", "8j", 0.2005, 0.3095, 0.1552], ["Cl", "4i", 0.0095, 0, 0.7644]], "relaxed_in": "r²SCAN", "starting_structure": "a calculated one from the Materials Project"}, "values": {"sites": {"Dy": {"Vzz_1e21_V_per_m2": null}, "W": {"Vzz_1e21_V_per_m2": 18.5, "asymmetry": 0.2}, "O1": {"Vzz_1e21_V_per_m2": -2.24, "asymmetry": 0.82, "isotope": "17O", "quadrupole_coupling_size_MHz": 1.39, "highest_NQR_line_MHz": 0.378}, "O2": {"Vzz_1e21_V_per_m2": 2.43, "asymmetry": 0.85, "isotope": "17O", "quadrupole_coupling_size_MHz": 1.5, "highest_NQR_line_MHz": 0.408}, "O3": {"Vzz_1e21_V_per_m2": -3.21, "asymmetry": 0.76, "isotope": "17O", "quadrupole_coupling_size_MHz": 1.99, "highest_NQR_line_MHz": 0.546}, "Cl": {"Vzz_1e21_V_per_m2": 3.84, "asymmetry": 0.43, "Vzz_axis": "at 38° to its shortest bond (to Dy)", "isotope": "35Cl", "quadrupole_coupling_size_MHz": 7.58, "highest_NQR_line_MHz": 3.9}}}, "ground_state": {"method": "r²SCAN", "program": "our DFT code", "energy_above_hull_meV_per_atom": 0, "magnetic_order_without_4f_moments": "none"}, "notes_on_the_results": {"notes": ["In 10²¹ V/m², Vzz comes out as +9.0 (asymmetry 0.34) at Dy. That isn't given as a value, since the 4f electrons are frozen as a round shell, which leaves out their own gradient.", "By Löwdin's projections, Cl's p orbital along the axis of Vzz holds 1.78 electrons, and the two across it 1.87 each on average. These counts move charge from anions to cations, so they compare only between sites with like neighbours, and to about 0.03 electron. In our tests an imbalance of under 0.2 electron followed the gradient poorly.", "Where the asymmetry is near 1, Vzz's sign and axis say little."]}, "run_times": {"this_property": ["Our DFT code, r²SCAN single point with electric field gradients (14 atoms, 180 k-points): 9 s on 16 vCPUs (AMD EPYC).", "Our DFT code, r²SCAN single point (14 atoms, 180 k-points): 10 s on 16 vCPUs (AMD EPYC).", "Together these used 5.1 vCPU-minutes."]}}